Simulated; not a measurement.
{"formula": "Li2O", "space_group": "Fm-3m", "property": "point defect", "of": {"defect": "O vacancy"}, "method": {"name": "r²SCAN supercell at one k-point, searched from several starting structures in PBEsol, corrected for its size, and set against HSE06's band edges", "program": "VASP 6.6.1, with our DFT code for the band edges and the permittivity, and pydefect 0.10.1 for the correction", "known_error": "Seven anion vacancies' levels were 0.6 eV from measured ones on average; formation energies were 0.5 eV off for Schottky and Frenkel pairs, nearly all in halides, and a like calculation of neutral oxygen vacancies was 0.8 eV off."}, "notes": ["Charges from +2 to 0 were calculated, in a supercell of 81 atoms whose images lie 9.7 Å apart. There, at one mean-value k-point, away from Γ, VASP relaxed six defect structures with PBEsol, and then, with r²SCAN, the best at each charge that the defect held. A relaxation stops, often at its first step in the second functional, once it is predicted to gain under 4 meV more in the first or 8 meV in the second, and that gain is counted. One that runs out of steps may have up to 50 meV left. The size correction (after Kumagai and Oba) uses a static permittivity of 7.0.", "The remaining notes are on the crystal's structure and ground state.", "The gap in r²SCAN is typically 20 to 30% too narrow, by our tests."], "caution": "Some of these results are doubtful; see the notes after them.", "values": {"host_band_gap_eV": 6.66, "stable_charges": [2, 1, 0], "further_charges_may_be_stable": true, "transition_levels": [{"charges": "+2/+1", "above_valence_band_eV": 2.12, "below_conduction_band_eV": 4.54}, {"charges": "+1/0", "above_valence_band_eV": 3.79, "below_conduction_band_eV": 2.87}], "formation_energy_with_fermi_level_at_valence_band_top_eV": {"+2": -4.55, "+1": -2.44, "0": 1.35}, "formation_energy_with_fermi_level_in_mid_gap_eV": 0.89, "growth_for_these_energies": {"favours_the_defect": "most", "chemical_potentials_from_elements_at_0_K_eV": {"O": -5.95}, "in_equilibrium_with": ["elemental Li"]}, "opposite_growth": {"chemical_potentials_from_elements_at_0_K_eV": {"O": -1.1}, "in_equilibrium_with": ["O₂ gas at 1000 K and 1 bar"], "adds_to_formation_energy_eV": 4.85}, "unpaired_electrons": {"+2": 0, "+1": 1, "0": 0}, "capture_of_a_carrier": {"charge_before": 0, "captures": "hole", "zero_phonon_line_eV": 3.79, "relaxation_energy_eV": 0.98, "mean_phonon_energy_meV": 78, "huang_rhys_factor": 12.6, "classical_barrier_to_nonradiative_capture_eV": 2.02, "emission_peak_if_radiative_eV": 2.81, "emission_width_at_300_K_eV": 0.68}}, "structure": {"cell": {"a": 4.573}, "sites": [["Li", "8c", 0.25, 0.25, 0.25], ["O", "4a", 0, 0, 0]], "relaxed_in": "r²SCAN", "starting_structure": "a measured one from the Crystallography Open Database"}, "ground_state": {"method": "r²SCAN", "program": "our DFT code", "energy_above_hull_meV_per_atom": 0, "magnetic_order": "none"}, "notes_on_the_results": {"notes": ["Aligned by the mean electrostatic potential, HSE06's valence-band top lies 0.82 eV below r²SCAN's, and its conduction-band bottom 0.08 eV above r²SCAN's, whose gap is 5.76 eV with the supercell's settings. Unless it is said below, a deep level stays put while those edges move, so its depth changes by that edge's shift.", "At a charge of +2, its 8 nearest Li (at first 1.98 Å away) move about 0.3 Å outwards. At a charge of +1, with one unpaired electron, its 8 nearest Li (at first 1.98 Å away) move about 0.15 Å outwards. At a charge of 0, its 8 nearest Li (at first 1.98 Å away) move about 0.1 Å outwards.", "At a charge of 0 the defect can capture a hole from the valence-band top, which frees 3.79 eV. The atoms then move, by 0.9 amu^½ Å in mass-weighted distance, and give 0.98 eV to phonons, so the emission peaks at 2.81 eV. Of that relaxation, 0.51 eV is the correction for the cell's size, mostly for the ions' polarisation beyond it. The motion and its forces are only those within the cell. By the forces that set off that motion, the phonons' mean energy is 78 meV, and so the Huang–Rhys factor is 13. That makes the band 0.65 eV wide at half its height in the cold, and 0.68 eV at 300 K. The two states' parabolas cross 2.0 eV up, which is the classical barrier to capture without light. Any error in HSE06's gap passes into these energies. Stiff modes rule the phonons' mean energy, so the Huang–Rhys factor is a lower bound. The hole is taken from its band's edge, though by this method it first traps itself in this crystal, by 0.48 eV, which would lower the zero-phonon line by as much. In our tests in GaN, this method's emission peaks were 0.15 to 0.9 eV too low.", "No run was made at a negative charge, since the search stops where PBEsol shows no level of the defect's own for more electrons, so such a state isn't ruled out.", "O₂ is taken as no richer than at 1000 K and 1 bar, and all else is at 0 K. With the Fermi level less than 2.44 eV above the valence-band top its energy is below zero, so it would form until it had pushed the Fermi level back.", "HSE06 often makes so wide a gap too narrow, by a few tenths of an eV or, in the widest, by over 2 eV, so levels may lie further from one edge or both than is given, and one just inside the true gap may be missed. The edges' error also passes into the formation energies of charged states, and of those with a shallow or localised carrier."]}, "run_times": {"this_property": ["Our DFT code, r²SCAN single point (3 atoms, 7×7×7 k-mesh): 1 s on 4 vCPUs (AMD EPYC).", "Our DFT code, HSE06 single point with band energies (3 atoms, 6×6×6 k-mesh, bands at 1 k-point): 3 s on 16 vCPUs (Intel Xeon).", "Our DFT code, r²SCAN single point with band energies (3 atoms, 9×9×9 k-mesh, bands at 4 k-points): 1 s on 4 vCPUs (AMD EPYC).", "Our DFT code, r²SCAN DFPT Γ-point phonons, permittivity and Born charges with their ground state (3 atoms, 7×7×7 k-mesh): 3 s on 4 vCPUs (AMD EPYC).", "pydefect, finite-size charge corrections, 8 runs: 2 to 3 s each on 4 vCPUs (AMD EPYC), summing to 21 s.", "Its runs, timed or not, include those on the perfect crystal, and any on an element, but not those behind its hull of competing phases."]}}